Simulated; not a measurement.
{"material": "amorphous SiO₂/largely crystalline HfO₂ with an oxide layer of 50% Ca and 50% Zr", "family": "dipole layers between amorphous silica and largely crystalline hafnia", "design": {"dopant": "Zr", "codopant": "Ca", "share": 50}, "added_cations_1e14_per_cm2": {"Ca": 3.63, "Zr": 3.63}, "method": "Learned potentials made this structure. NEP89 quenched the two films, and PET-MAD relaxed them, and then, with every mass set to 25 u, melted the middle of the stack at 5000 K, held it at 3200 K for 4.5 ps, cooled it to 1400 K in 9 ps and then to 100 K, and relaxed it. r²SCAN at 500 eV (PAW, Γ point, dipole correction) then relaxed it for up to 12 steps, towards 0.12 eV/Å. Atoms tagged 0 stayed where the potentials put them, and those tagged 2 moved as one body. The undoped stacks' and crystalline oxides' values were calculated beforehand in the DFT code, with the same PAW files. A threshold shift is the vacuum step of a blank, which is the same stack with a layer of HfO₂, less this stack's.", "check_against_measurements": "This method missed its check: for six elements, differences between mean shifts were 0.32 V off, where 0.25 was allowed and predicting no change gives 0.44. That supports a large change's direction, and not its size. The other quantities are unchecked. No measured shift was compared for Ca. No measured shift was compared for Zr.", "limits": "There is no silicon channel, gate metal or fixed charge, and the layer was put at the interface by hand. The potentials have no explicit long-range electrostatics. PET-MAD's energies favour large dipoles more than r²SCAN's do, so it probably exaggerates differences between layers. The slab's free faces can set its gap. The melt's height is fixed by an assumed volume for each oxide, which the added thickness mostly repeats.", "note": "This is one small glass. Its step scatters from glass to glass by 0.6 to 1.2 V, depending on the layer, so only the mean of many is a prediction. A state's shares are as the DFT code divides it among the atoms, and another division would give other shares.", "zero_of_the_shifts": "The blank only adds HfO₂ to HfO₂, which should shift nothing, yet its vacuum step lies 0.26 ± 0.05 V from that of the stack with no layer, for an unknown cause. So the zero of these shifts is unsure by about that much, and those from the blank were mostly more negative than the measured ones.", "threshold_shift_of_all_cells_V": {"mean": -0.482, "standard_error": 0.075, "cells": 127, "mean_from_the_stack_with_no_layer": -0.213}, "r2SCAN": {"vacuum_step_hafnia_less_silica_eV": -2.44, "slab_gap_eV": 3.145, "highest_filled_state_shares": {"O": 0.94, "Si": 0.04, "Hf": 0.0, "Zr": 0.0, "Ca": 0.02}, "lowest_empty_state_shares": {"O": 0.38, "Si": 0.0, "Hf": 0.62, "Zr": 0.0, "Ca": 0.0}, "threshold_shift_V": 0.765, "largest_force_left_eV_per_angstrom": 0.116, "dopants": {"Ca": {"effective_coordination_number": 4.25, "oxygen_bond_angstrom": 2.292, "share_of_its_oxygens_on_Si": 0.47, "share_of_its_oxygens_on_Hf": 0.67}, "Zr": {"effective_coordination_number": 5.11, "oxygen_bond_angstrom": 2.073, "share_of_its_oxygens_on_Si": 0.38, "share_of_its_oxygens_on_Hf": 0.71}}, "Si_O_Si_bridges": 41, "oxygens_on_one_Si": 14, "O_O_bonds": 0}, "structure_from_the_learned_potentials": {"cell_angstrom": [10.5, 10.5, 29.0], "elements": "O O O Si O O O Si Si Si O O O O Si O O O O O O O O O O Si Si O O O Si Si O Si O O Si O O O Si Si Si O Si O O Si O O O O O O O O Si O Si O O Si Si O Si O Si Si O Si O O O Hf O O Hf O O Hf O O O Hf O O Hf Hf Hf O O Hf Hf O O O Hf Hf O O O O O O O Hf O Hf Hf Hf O O O O O O O Hf O O Hf O O Hf O Hf O O O Hf Hf O Hf O O O O O O O O Hf Hf O Zr O O O Zr Zr O O O Ca O Ca O Zr O O O Ca Ca O", "tags": "10011101101011011000001010011010111000100000101001110010001011000011011122122111111212222111221121222212211112121222111122112111111121211222212111111111111111111111", "positions_angstrom": [[8.404, 1.438, 12.058], [8.244, 7.063, 5.233], [1.873, 1.411, 7.052], [3.83, 7.077, 16.649], [4.419, 0.654, 17.698], [2.407, 6.118, 10.156], [1.326, 9.439, 7.321], [7.049, 6.224, 11.039], [0.164, 3.094, 9.463], [7.905, 9.722, 8.528], [5.92, 2.312, 12.316], [9.821, 8.393, 6.511], [8.143, 6.431, 12.241], [0.318, 1.145, 13.195], [4.308, 3.884, 6.441], [4.692, 9.832, 10.583], [6.253, 4.886, 11.417], [9.495, 9.501, 8.858], [7.973, 9.884, 5.317], [5.726, 4.216, 5.718], [7.394, 2.097, 5.585], [3.8, 10.243, 7.546], [1.408, 9.344, 13.902], [7.485, 3.846, 7.634], [7.584, 5.963, 9.528], [7.238, 3.66, 6.022], [0.405, 1.994, 6.801], [1.789, 3.394, 9.349], [4.478, 4.379, 13.259], [1.698, 5.361, 7.788], [6.144, 9.304, 10.998], [2.68, 9.256, 8.169], [4.087, 3.68, 10.756], [3.195, 9.572, 11.14], [0.016, 2.503, 10.972], [7.784, 0.582, 7.647], [1.443, 4.853, 6.257], [3.001, 4.612, 5.747], [3.368, 7.288, 15.095], [8.394, 4.509, 5.243], [8.338, 4.94, 8.492], [3.43, 1.327, 7.442], [1.965, 6.646, 8.727], [0.536, 7.417, 8.784], [6.991, 1.154, 12.822], [4.382, 4.26, 8.045], [9.532, 4.27, 9.406], [0.031, 8.687, 7.914], [7.431, 8.528, 7.49], [2.331, 9.523, 9.772], [6.213, 7.668, 11.111], [8.104, 5.602, 14.868], [0.649, 3.451, 6.164], [0.347, 5.81, 5.454], [6.464, 10.083, 12.413], [4.195, 2.248, 6.354], [9.213, 5.822, 5.769], [9.158, 5.789, 7.396], [5.199, 3.774, 11.973], [9.852, 1.128, 5.921], [3.432, 8.282, 12.168], [1.704, 0.35, 13.431], [8.248, 0.815, 6.094], [3.086, 7.684, 8.108], [8.273, 8.459, 6.074], [10.147, 2.132, 8.197], [7.932, 6.831, 13.802], [3.466, 3.455, 9.277], [3.798, 1.894, 8.914], [9.82, 2.176, 12.394], [8.885, 8.041, 14.288], [7.157, 9.838, 9.904], [9.058, 1.074, 21.491], [5.134, 9.91, 22.192], [9.767, 9.756, 16.048], [3.861, 2.768, 23.39], [5.334, 6.231, 21.88], [8.121, 6.009, 17.983], [9.341, 8.048, 21.093], [8.406, 7.739, 19.144], [6.969, 0.692, 17.665], [1.89, 4.354, 18.578], [1.878, 0.984, 17.452], [2.754, 7.793, 23.136], [0.348, 6.175, 16.234], [0.966, 4.444, 21.697], [5.228, 2.698, 21.849], [7.688, 1.031, 23.028], [0.296, 6.44, 21.679], [10.194, 7.949, 18.187], [9.679, 1.315, 17.828], [8.287, 0.86, 19.25], [2.514, 4.446, 22.999], [3.315, 9.748, 23.585], [8.866, 3.832, 21.249], [7.191, 6.774, 20.735], [10.396, 2.642, 21.956], [3.885, 4.51, 19.078], [5.933, 8.179, 22.681], [6.782, 6.018, 23.377], [3.72, 4.351, 21.354], [6.248, 4.416, 21.472], [0.381, 3.284, 16.071], [8.648, 9.552, 22.99], [1.06, 8.388, 22.227], [0.17, 4.739, 14.596], [7.422, 2.62, 19.36], [3.168, 10.351, 16.203], [3.058, 0.863, 19.43], [7.909, 7.652, 22.551], [7.379, 9.559, 19.724], [9.057, 2.701, 23.509], [1.814, 4.231, 13.829], [1.383, 2.776, 23.562], [1.484, 6.202, 23.44], [1.038, 0.785, 22.021], [4.646, 9.615, 19.946], [5.842, 9.597, 18.309], [1.471, 2.0, 19.821], [2.77, 6.542, 17.75], [10.145, 9.881, 21.428], [3.788, 7.821, 21.478], [1.586, 6.786, 20.016], [5.831, 2.535, 17.854], [6.072, 0.088, 23.767], [3.201, 7.866, 19.48], [9.904, 10.094, 19.529], [4.582, 2.563, 19.655], [2.076, 9.599, 19.285], [0.354, 9.907, 17.693], [8.027, 4.597, 19.535], [9.546, 3.355, 13.488], [7.82, 4.344, 22.875], [4.556, 6.294, 19.755], [6.351, 0.969, 21.463], [7.131, 8.323, 17.495], [4.231, 8.483, 17.473], [6.582, 2.783, 23.358], [9.212, 6.077, 22.887], [3.738, 0.971, 21.514], [3.939, 6.059, 23.398], [0.717, 2.754, 17.986], [2.613, 1.167, 23.16], [9.731, 4.001, 18.494], [0.51, 5.941, 18.294], [2.613, 0.276, 12.074], [6.42, 7.461, 14.06], [7.283, 1.031, 14.396], [6.901, 5.325, 16.57], [4.603, 8.233, 13.829], [7.047, 3.336, 16.405], [4.148, 3.46, 17.208], [2.602, 1.052, 14.651], [2.422, 5.79, 12.274], [9.636, 5.993, 19.916], [7.56, 9.478, 15.42], [1.765, 8.986, 16.5], [0.352, 8.01, 14.997], [6.1, 4.528, 18.535], [0.533, 6.545, 13.653], [4.76, 9.732, 15.038], [8.894, 2.055, 15.607], [3.423, 3.333, 14.916], [5.113, 6.13, 16.486]]}, "structure_after_r2SCAN": {"cell_angstrom": [10.5, 10.5, 29.0], "elements": "O O O Si O O O Si Si Si O O O O Si O O O O O O O O O O Si Si O O O Si Si O Si O O Si O O O Si Si Si O Si O O Si O O O O O O O O Si O Si O O Si Si O Si O Si Si O Si O O O Hf O O Hf O O Hf O O O Hf O O Hf Hf Hf O O Hf Hf O O O Hf Hf O O O O O O O Hf O Hf Hf Hf O O O O O O O Hf O O Hf O O Hf O Hf O O O Hf Hf O Hf O O O O O O O O Hf Hf O Zr O O O Zr Zr O O O Ca O Ca O Zr O O O Ca Ca O", "tags": "10011101101011011000001010011010111000100000101001110010001011000011011122122111111212222111221121222212211112121222111122112111111121211222212111111111111111111111", "positions_angstrom": [[8.25, 1.344, 11.894], [8.244, 7.063, 5.233], [1.873, 1.411, 7.052], [3.52, 6.987, 16.376], [4.075, 0.581, 17.369], [2.436, 6.11, 10.129], [1.326, 9.439, 7.321], [6.937, 6.211, 10.942], [0.145, 3.097, 9.439], [7.905, 9.722, 8.528], [5.79, 2.299, 12.233], [9.821, 8.393, 6.511], [8.073, 6.441, 12.084], [0.15, 1.02, 13.052], [4.308, 3.884, 6.441], [4.627, 9.847, 10.447], [6.178, 4.873, 11.375], [9.495, 9.501, 8.858], [7.973, 9.884, 5.317], [5.726, 4.216, 5.718], [7.394, 2.097, 5.585], [3.8, 10.243, 7.546], [1.576, 9.502, 14.023], [7.485, 3.846, 7.634], [7.5, 5.953, 9.456], [7.238, 3.66, 6.022], [0.405, 1.994, 6.801], [1.762, 3.398, 9.334], [4.402, 4.43, 13.217], [1.698, 5.361, 7.788], [6.044, 9.267, 10.908], [2.68, 9.256, 8.169], [3.997, 3.694, 10.742], [3.143, 9.632, 11.053], [-0.057, 2.436, 10.902], [7.784, 0.582, 7.647], [1.443, 4.853, 6.257], [3.001, 4.612, 5.747], [3.065, 7.271, 14.826], [8.394, 4.509, 5.243], [8.338, 4.94, 8.492], [3.43, 1.327, 7.442], [1.965, 6.646, 8.727], [0.536, 7.417, 8.784], [6.84, 1.119, 12.688], [4.382, 4.26, 8.045], [9.527, 4.291, 9.418], [0.031, 8.687, 7.914], [7.431, 8.528, 7.49], [2.244, 9.549, 9.731], [6.057, 7.632, 11.044], [8.049, 5.501, 14.633], [0.649, 3.451, 6.164], [0.347, 5.81, 5.454], [6.303, 10.03, 12.349], [4.195, 2.248, 6.354], [9.213, 5.822, 5.769], [9.158, 5.789, 7.396], [5.104, 3.787, 11.937], [9.852, 1.128, 5.921], [3.348, 8.344, 12.068], [1.642, 0.456, 13.288], [8.248, 0.815, 6.094], [3.086, 7.684, 8.108], [8.273, 8.459, 6.074], [10.147, 2.132, 8.197], [7.845, 6.785, 13.646], [3.435, 3.456, 9.25], [3.798, 1.894, 8.914], [9.666, 2.074, 12.256], [8.784, 8.001, 14.115], [7.144, 9.787, 9.903], [8.694, 1.041, 21.156], [4.77, 9.877, 21.857], [9.621, 9.731, 15.756], [3.496, 2.735, 23.054], [4.969, 6.198, 21.544], [7.798, 5.979, 17.642], [8.989, 8.012, 20.768], [8.067, 7.707, 18.821], [6.632, 0.664, 17.346], [1.537, 4.3, 18.334], [1.549, 0.894, 17.13], [2.39, 7.76, 22.801], [0.126, 6.179, 15.944], [0.602, 4.411, 21.361], [4.863, 2.665, 21.514], [7.323, 0.998, 22.692], [-0.068, 6.407, 21.344], [9.86, 7.885, 17.894], [9.363, 1.3, 17.546], [7.925, 0.824, 18.921], [2.149, 4.414, 22.664], [2.95, 9.715, 23.249], [8.504, 3.796, 20.915], [6.84, 6.747, 20.409], [10.031, 2.609, 21.621], [3.532, 4.486, 18.774], [5.569, 8.146, 22.346], [6.418, 5.985, 23.041], [3.356, 4.318, 21.018], [5.884, 4.383, 21.137], [0.192, 3.327, 15.8], [8.284, 9.519, 22.654], [0.695, 8.356, 21.891], [-0.048, 4.746, 14.315], [7.081, 2.592, 19.025], [2.804, 10.267, 15.839], [2.758, 0.799, 19.105], [7.544, 7.62, 22.216], [7.008, 9.522, 19.405], [8.692, 2.668, 23.174], [1.57, 4.194, 13.521], [1.018, 2.744, 23.226], [1.12, 6.169, 23.105], [0.674, 0.752, 21.686], [4.303, 9.586, 19.613], [5.507, 9.554, 17.962], [1.163, 1.943, 19.498], [2.496, 6.388, 17.47], [9.781, 9.848, 21.092], [3.423, 7.788, 21.142], [1.236, 6.74, 19.689], [5.493, 2.51, 17.534], [5.707, 0.055, 23.432], [2.856, 7.825, 19.156], [9.495, 10.014, 19.2], [4.27, 2.528, 19.344], [1.72, 9.567, 19.087], [0.067, 9.845, 17.459], [7.692, 4.555, 19.181], [9.348, 3.265, 13.314], [7.456, 4.311, 22.539], [4.228, 6.261, 19.452], [5.987, 0.936, 21.127], [6.836, 8.303, 17.162], [3.941, 8.352, 17.227], [6.217, 2.75, 23.022], [8.848, 6.044, 22.552], [3.373, 0.938, 21.178], [3.574, 6.026, 23.063], [0.423, 2.7, 17.692], [2.249, 1.134, 22.825], [9.407, 3.965, 18.144], [0.171, 5.878, 17.999], [2.547, 0.347, 11.952], [6.327, 7.358, 13.983], [7.134, 1.005, 14.253], [6.6, 5.311, 16.205], [4.5, 8.16, 13.697], [6.682, 3.329, 16.067], [3.782, 3.409, 16.958], [2.51, 1.245, 14.445], [2.336, 5.826, 12.21], [9.276, 5.949, 19.596], [7.422, 9.454, 15.184], [1.516, 8.811, 16.426], [0.245, 7.981, 14.81], [5.776, 4.513, 18.176], [0.427, 6.588, 13.412], [4.568, 9.654, 14.891], [8.614, 2.169, 15.394], [3.163, 3.426, 14.754], [4.782, 6.037, 16.125]]}, "run_times": ["melt and quench of 2 cells with the learned potential PET-MAD, 64 runs (164 atoms): 1,963 to 5,732 s each on 4 vCPUs (AMD EPYC, Intel Xeon).", "r²SCAN relaxation, 127 runs (164 atoms): 104 to 916 s each on 16 vCPUs (AMD EPYC, Intel Xeon).", "HSE06 single point, 4 runs (164 atoms): 477 to 692 s each on 16 vCPUs (AMD EPYC, Intel Xeon)."]}